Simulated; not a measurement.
{"formula": "BaPdS2", "space_group": "Cmcm", "property": "vacancy", "of": {"defect": "Pd vacancy", "charge": 0}, "method": {"name": "r²SCAN+rVV10 supercell, relaxed in a fixed cell", "program": "dft", "known_error": "In 25 pure metals the vacancy's energy was 0.3 eV from the measured one on average and up to 1.1 eV off, and five vacancies other than O's in compounds with a gap were 0.2 to 1.1 eV too low; no alloy or metallic compound was checked, and of magnetic compounds only two oxides, whose O vacancies were 0.3 and 0.9 eV too high."}, "notes": ["It is in a supercell of 64 atoms that repeats every 12.6 Å.", "In the compound the chemical potential of Pd is at most its element's, and wherever it is lower, the vacancy costs less by as much.", "Only the neutral defect was calculated, though in a crystal with a gap a charged one may cost less."], "caution": "Some of these results are doubtful; see the notes after them.", "values": {"formation_energy_with_its_atom_put_in_its_element_eV": 1.47, "element_as": "fcc Pd (space group Fm-3m, ferromagnetic in r²SCAN+rVV10, unlike the real metal; the moments lower that metal by about 10 meV per Pd atom)", "change_of_net_moment_muB": 0.0}, "structure": {"cell": {"a": 6.782, "b": 10.663, "c": 5.6}, "sites": [["Ba", "4c", 0, 0.3496, 0.25], ["Pd", "4a", 0, 0, 0], ["S", "8g", 0.2374, 0.0965, 0.25]], "relaxed_in": "r²SCAN+rVV10", "starting_structure": "a calculated one from the Materials Project"}, "ground_state": {"method": "r²SCAN+rVV10", "program": "dft", "energy_above_hull_meV_per_atom": 15, "magnetic_order": "none"}, "notes_on_the_results": {"notes": ["With no atom moved, it would take 2.63 eV in a run without spin, and perhaps far less with spin. In the unrelaxed cell, electrons or holes crowd the bands, for which our own rough estimate has taken 0.13 eV off. Without such corrections, relaxing gains 1.29 eV.", "Relaxing moves the nearest atoms: 4 S by between 0.66 Å inwards and 0.30 Å outwards; 2 Pd by 0.37 Å inwards. The only distance that shortens by 0.4 Å or more, to under 3.6 Å, is S–S, from 3.47 to 2.09 Å.", "The crystal's gap in r²SCAN+rVV10 is 0.32 eV, and the vacancy leaves no level deep in it, and no free electrons or holes.", "A learned potential (PET-OMat) gave DFT its first guess. It also pushed the atoms around this vacancy to look for other minima, and the lowest that it reached in that way led DFT to the form that counts. Such a search can miss a still lower one. Two further starting structures for DFT had a new bond between two of the vacancy's anions. Those gave no clearly lower form. Also relaxed: the same site from its first guess, 0.66 eV higher (its largest move is S's 0.26 Å); the same site from a starting structure with bonded anions, 0.80 eV higher (its largest move is S's 0.71 Å and its shortest new contact is S–S at 2.09 Å).", "The remaining notes are on the crystal's structure and ground state.", "In r²SCAN+rVV10, a gap as narrow as this crystal's is often half the real one, or less."]}, "run_times": {"this_property": ["The learned potential PET-OMat, relaxations of a supercell with a vacancy (63 atoms, 1 defect position): 26 s on 16 vCPUs (Intel Xeon).", "r²SCAN+rVV10 relaxation in a fixed cell, 6 runs (9 k-points): from 32 s to 57 s (both of those: 63 atoms, 6 steps) on 16 vCPUs (AMD EPYC), summing to 4.6 min.", "r²SCAN+rVV10 single point, 12 runs (63 atoms): from 18 s (9 k-points) to 79 s (9 k-points, spin-polarised) on 16 vCPUs, summing to 10 min.", "r²SCAN+rVV10 single point, 2 runs (8 atoms): 8 s (72 k-points) and 14 s (216 k-points) on 4 vCPUs (AMD EPYC).", "Together these used 4.1 vCPU-hours.", "Its runs, timed or not, include those on the perfect crystal, but not any shared ones behind its element's energy."]}}